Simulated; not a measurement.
{"material": "amorphous Sb₁₃Te₈₇", "family": "selector and phase-change alloys", "design": {"base": "Te", "second": "Sb", "second_percent": 13, "third": null, "third_percent": 0, "fourth": null, "fourth_percent": 0}, "nominal_atomic_percent": {"Sb": 13.0, "Te": 87.0}, "method": "One cell of this glass. A learned potential (a NEP) made a melt of about 100 atoms at 1400 K. The DFT code then cooled it on r²SCAN+rVV10's own forces, from 1200 to 300 K at 14 K/ps under 0.3 GPa, at Γ, with large-core PAW datasets, a cutoff of 300 eV, a smearing of 0.15 eV, steps of 12 fs and a loose convergence of the electrons. It then relaxed the atoms and the volume at 0 K, with its usual datasets. One cell's values scatter about the glass's. The load was chosen to bring six trial glasses near their measured densities when a learned potential cooled them. So fast a quench leaves more disorder than a real glass has, and the composition may really crystallise or unmix. The DFT code calculated the cells in r²SCAN+rVV10 at Γ, without spin. A cell counts as relaxed if no force is over 0.15 eV/Å. A learned potential proposes how the ions follow a strain or a field, and directions in which it slides are pinned. That can leave one cell's modulus a fifth too high. The moduli are Voigt's averages, an upper bound. Neighbours are counted within 0.4 Å of the sum of their covalent radii but not across four-membered rings, and their means are over the atoms. The mean bond length averages each kind of bond's median. The formation energy is from the elements' crystals, in the same build and at the same cutoff but on their own k-meshes, with no correction. The electrons' responses are plain r²SCAN's. ε∞ and the Born charges are by perturbation theory, on a shifted 2×2×2 mesh. The spectrum is the DFT code's, of independent electrons on a 2×2×2 mesh, with the empty bands raised by HSE06's shift. Tauc's line is fitted where α is 100,000 to 400,000 per cm. The index is at 1550 nm, from that spectrum alone. The index leaves out the defects' absorption, below the Tauc gap or under 0.25 eV in r²SCAN. From that cut up to the foot of the range of Tauc's fit, or to 0.2 eV above the cut if that is higher, ε₂ is capped by a curve of Tauc's form, (1 − cut/E)², which is scaled to meet the spectrum there, so that ε₂ falls to zero with no step. That shape is a choice. The cut, and the share of ε₂ that the cap keeps, are the whole glass's. A nearly gapless cell's index can be a fifth from the others'. In plain r²SCAN this cell's gap is 0.67 eV at Γ, but 0.51 eV on the spectrum's mesh, so a gap at Γ overstates its band gap.", "check_against_measurements": "None of these values has been checked against measurements.", "atoms_in_the_cell": {"Sb": 12, "Te": 85}, "density_g_per_cm3": 5.757, "youngs_modulus_gpa": null, "mean_coordination": 2.412, "mean_bond_length_angstrom": 2.854, "formation_energy_ev_per_atom": 0.078, "static_dielectric_constant": 39.898, "refractive_index": 4.705, "tauc_gap_ev": 0.816, "bulk_modulus_gpa": null, "shear_modulus_gpa": null, "electronic_dielectric_constant": 18.818, "hse06_gap_between_levels_at_gamma_ev": 0.904, "failures": [], "structure_relaxed_by_dft": {"cubic_cell_side_angstrom": 15.255, "positions_angstrom": {"Sb": [[11.816, 4.001, 3.867], [5.963, 3.405, 13.795], [14.935, 15.034, 9.641], [14.494, 2.691, 5.533], [8.899, 3.044, 1.204], [7.857, 5.011, 5.601], [8.559, 6.618, 13.026], [0.528, 7.955, 3.875], [10.923, 10.763, 2.401], [2.695, 5.998, 12.393], [0.732, 5.317, 0.818], [3.634, 2.679, 2.62]], "Te": [[3.496, 1.078, 9.526], [8.989, 3.155, 10.183], [2.891, 10.86, 13.968], [10.8, 5.262, 11.959], [5.514, 0.982, 1.292], [14.052, 8.434, 7.973], [12.434, 0.462, 10.817], [8.34, 13.68, 3.751], [12.808, 2.337, 14.976], [9.792, 2.217, 12.697], [1.453, 8.242, 1.164], [5.894, 5.293, 11.615], [14.281, 10.945, 0.309], [3.701, 0.108, 13.907], [1.066, 12.793, 15.21], [15.151, 5.483, 12.983], [15.017, 11.719, 3.555], [8.407, 8.704, 11.091], [1.758, 2.491, 6.908], [11.692, 5.171, 8.109], [6.757, 5.234, 0.54], [9.444, 14.221, 6.507], [12.011, 6.54, 5.76], [11.43, 1.584, 8.341], [12.594, 10.408, 4.661], [10.745, 11.252, 10.479], [8.778, 11.748, 7.384], [12.418, 8.573, 13.41], [14.781, 10.666, 9.795], [8.438, 10.897, 3.849], [2.215, 8.496, 10.81], [2.921, 13.722, 8.532], [8.463, 14.969, 12.774], [13.686, 2.991, 12.019], [0.937, 1.914, 11.101], [7.381, 1.829, 3.284], [0.637, 4.485, 8.891], [15.088, 0.847, 3.462], [2.903, 0.707, 4.662], [9.051, 8.305, 8.072], [8.972, 14.046, 10.2], [12.997, 14.878, 14.405], [0.995, 5.208, 3.827], [10.453, 14.139, 0.023], [6.372, 9.486, 14.546], [9.509, 7.829, 5.288], [12.714, 12.023, 8.582], [7.42, 5.934, 8.214], [5.103, 12.945, 13.951], [11.349, 1.682, 2.218], [12.609, 7.049, 10.003], [11.415, 13.503, 2.609], [5.646, 8.93, 1.934], [5.525, 8.761, 10.986], [8.564, 11.179, 14.868], [9.938, 2.845, 5.785], [7.038, 13.287, 0.757], [3.187, 3.441, 14.141], [5.794, 3.467, 7.171], [5.436, 0.431, 5.899], [0.424, 12.792, 6.036], [4.066, 6.885, 0.944], [0.125, 13.088, 11.64], [2.362, 12.938, 2.349], [5.681, 13.127, 4.726], [1.059, 6.882, 7.392], [13.212, 5.504, 1.129], [9.745, 5.378, 2.509], [7.409, 0.969, 9.2], [6.016, 12.145, 7.925], [13.085, 7.896, 2.827], [5.945, 11.542, 10.676], [10.18, 8.086, 14.894], [5.424, 0.662, 11.488], [1.195, 2.068, 1.293], [3.434, 10.309, 4.938], [3.72, 4.871, 5.737], [13.169, 0.345, 6.461], [2.915, 12.45, 11.029], [5.371, 6.828, 4.615], [0.716, 9.257, 13.037], [12.153, 11.278, 12.884], [1.806, 10.67, 7.202], [3.458, 4.684, 10.037], [5.444, 9.012, 6.344]]}}, "notes_on_the_results": {"why_null": "Values of youngs_modulus_gpa, bulk_modulus_gpa and shear_modulus_gpa that aren't known to be sound are left out."}, "run_times": ["melt and quench on a learned NEP in LAMMPS, and an anneal on PET-MAD-S 1.6, of which only 4 hot melts are used here, 6 runs (97 to 104 atoms): 665 to 1,443 s each on 4 vCPUs (AMD EPYC, Intel Xeon).", "r²SCAN+rVV10 dynamics in the DFT code, for one of a quench's four stages, 16 runs (97 to 104 atoms): 2,828 to 7,747 s each on 16 vCPUs (AMD EPYC, Intel Xeon).", "r²SCAN+rVV10 relaxation, 4 runs (97 to 104 atoms): 226 to 1,083 s each on 8 vCPUs (Intel Xeon).", "r²SCAN+rVV10 elastic constants in the DFT code, with the ions' moves proposed by the learned potential PET-MAD-S 1.6, 4 runs (97 to 104 atoms): 210 to 668 s each on 16 vCPUs (AMD EPYC, Intel Xeon).", "r²SCAN optical spectrum and HSE06 levels in the DFT code, 4 runs (97 to 104 atoms): 125 to 271 s each on 16 vCPUs (AMD EPYC, Intel Xeon).", "r²SCAN response to a field in the DFT code, 4 runs (97 to 104 atoms): 680 to 2,232 s each on 16 vCPUs (AMD EPYC, Intel Xeon).", "r²SCAN+rVV10 force constants in the DFT code, along moves proposed by the learned potential PET-MAD-S 1.6, 4 runs (97 to 104 atoms): 166 to 228 s each on 16 vCPUs (AMD EPYC, Intel Xeon)."]}